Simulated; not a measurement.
{"formula": "Pd12Au3Ga", "space_group": "P4/mmm", "property": "electric field gradients and quadrupole couplings", "method": {"name": "r²SCAN", "program": "our DFT code", "known_error": "These runs use our DFT code's usual PAW data, as the ground state did."}, "notes": ["The gradients are for atoms at rest. Vzz is the tensor's principal value of largest size. A coupling is the size of eQVzz/h, for the isotope's tabulated quadrupole moment Q (Stone, IAEA, INDC(NDS)-0833, 2021). A site's number counts its element's sites in the structure's order.", "Spin–orbit coupling is left out, which can move the gradients at and beside Au. In our tests it moved some heavy elements' by next to nothing, and Bi's in Bi₂Se₃ by over half.", "The gradients are those of the magnetic state, whose order, uneven filling of the orbitals or slight distortion can give a site a gradient or an asymmetry that the structure's symmetry forbids. Where it makes a site's atoms differ, the largest is given. An NQR line leaves out the hyperfine field of that order, which would split it."], "caution": "Some of these results are doubtful; see the notes after them.", "values": {"sites": {"Pd1": {"Vzz_1e21_V_per_m2": 3.05, "asymmetry": 0.0, "isotope": "105Pd", "quadrupole_coupling_size_MHz": 48.7, "highest_NQR_line_MHz": 14.6}, "Pd2": {"Vzz_1e21_V_per_m2": -2.1, "asymmetry": 0.0, "isotope": "105Pd", "quadrupole_coupling_size_MHz": 33.5, "highest_NQR_line_MHz": 10.1}, "Pd3": {"Vzz_1e21_V_per_m2": 3.36, "asymmetry": 0.0, "isotope": "105Pd", "quadrupole_coupling_size_MHz": 53.6, "highest_NQR_line_MHz": 16.1}, "Pd4": {"Vzz_1e21_V_per_m2": 2.88, "asymmetry": 0.01, "isotope": "105Pd", "quadrupole_coupling_size_MHz": 45.9, "highest_NQR_line_MHz": 13.8}, "Pd5": {"Vzz_1e21_V_per_m2": 2.48, "asymmetry": 0.27, "isotope": "105Pd", "quadrupole_coupling_size_MHz": 39.6, "highest_NQR_line_MHz": 11.7}, "Au1": {"Vzz_1e21_V_per_m2": -0.69, "asymmetry": 0.0, "Vzz_axis": "along c", "isotope": "197Au", "quadrupole_coupling_size_MHz": 9.1, "highest_NQR_line_MHz": 4.55}, "Au2": {"Vzz_1e21_V_per_m2": 0.88, "asymmetry": 0.0, "Vzz_axis": "along c", "isotope": "197Au", "quadrupole_coupling_size_MHz": 11.6, "highest_NQR_line_MHz": 5.82}, "Ga": {"Vzz_1e21_V_per_m2": -1.3, "asymmetry": 0.0, "isotope": "69Ga", "quadrupole_coupling_size_MHz": 5.37, "highest_NQR_line_MHz": 2.68}}}, "structure": {"cell": {"a": 3.972, "c": 15.525}, "sites": [["Pd", "1a", 0, 0, 0], ["Pd", "1b", 0, 0, 0.5], ["Pd", "2g", 0, 0, 0.2542], ["Pd", "4i", 0, 0.5, 0.1272], ["Pd", "4i", 0, 0.5, 0.3826], ["Au", "1c", 0.5, 0.5, 0], ["Au", "2h", 0.5, 0.5, 0.2546], ["Ga", "1d", 0.5, 0.5, 0.5]], "relaxed_in": "r²SCAN", "starting_structure": "a calculated one from the Alexandria database"}, "ground_state": {"method": "r²SCAN", "program": "our DFT code", "energy_above_hull_meV_per_atom": 9, "magnetic_order": "ferromagnetic", "kind_of_order_is_decided_in_this_method": false}, "notes_on_the_results": {"notes": ["At Au1, a coarser mesh of k-points changes the gradient by 8%.", "By Löwdin's projections in our DFT code, Au1's d orbitals hold 9.72 electrons, and dxy + dx²−y² − (dxz + dyz)/2 − dz² is 0.00, with z along the axis of Vzz; Au2's d orbitals hold 9.70 electrons, and dxy + dx²−y² − (dxz + dyz)/2 − dz² is 0.00, with z along the axis of Vzz. These counts move charge from anions to cations, so they compare only between sites with like neighbours, and to about 0.03 electron. A positive imbalance makes Vzz more positive, but uneven p orbitals, which aren't counted, often outweigh it.", "The gradient at Pd1, Pd2, Pd3, Pd4 and Pd5 is what is left of large parts that cancel. In our repeats of gradients over 0.3 × 10²¹ V/m² that passed our other checks, our DFT code's and VASP's sizes differed by over a quarter at 3 of 36 sites of Pd.", "The gradient at Au1 and Au2 is less sure than the known error says. Those of linear gold(I) were 11 to 38% too small, and those of square-planar gold(III) up to 1.9 mm/s off, most of all where the measured one is near zero.", "At Pd1, Pd2, Pd3, Pd4, Pd5 and Ga, a coarser mesh of k-points may change the gradient by up to a quarter, or by 0.04 × 10²¹ V/m² where it is small.", "The remaining notes are on the crystal's structure and ground state.", "DFT often gives a metal weak moments that the real one lacks, so this one's may not be real."]}, "run_times": {"this_property": ["Our DFT code, r²SCAN single point with electric field gradients (16 atoms, 768 k-points, spin-polarised): 3.1 min on 16 vCPUs (Intel Xeon).", "Our DFT code, r²SCAN single point with electric field gradients on a coarser k-mesh as a check (16 atoms, 392 k-points, spin-polarised): 5.5 min on 4 vCPUs (Intel Xeon).", "Our DFT code, r²SCAN single point (16 atoms, 864 k-points, spin-polarised): 2.2 min on 16 vCPUs (AMD EPYC).", "Together these used 1.8 vCPU-hours."]}}